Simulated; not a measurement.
{"material": "AlN with Mg on 8.33% of the cation sites and Si on 8.33% of the cation sites, as a (0001) film at +3% biaxial strain", "series": ["AlN with 4 Mg on cation sites and 4 X on cation sites, in a cell of 48 formula units, as a film at +3% strain: the element X changes", "AlN with 4 Mg on cation sites and 4 Si on cation sites, in a cell of 48 formula units, as a film: the strain changes", "AlN with 4 X on cation sites and 4 Si on cation sites, in a cell of 48 formula units, as a film at +3% strain: the element X changes", "AlN with n Mg on cation sites and n Si on cation sites, in a cell of 48 formula units, as a film at +3% strain: the number n changes"], "method": "Plane-wave PAW DFT in our DFT code, with static nuclei, in a neutral periodic cell of 48 formula units, Al40Mg4Si4N48. Structures were searched with the learned potential PET-MAD, which also proposed the steps, and relaxed on r²SCAN+rVV10's forces at the k-point (¼, ¼, ¼). Values in r²SCAN, PBEsol and LDA are each relaxed again in that functional, on its own lattice, and HSE06's are single points on the r²SCAN+rVV10 structures. Energies, gaps and charges are taken on four k-points that include Γ, after a search for lower electronic states, which also tries spin in the main method, and in the others if the gap is narrow. A gap is between the last filled and the first empty level there, a defect's included. The smooth cutoff is centred at 570 eV, or 510 eV in HSE06. The film is a bulk cell with no surfaces, whose plane is held at this strain from the same composition's stress-free wurtzite phase (positive is tensile). Its height is free. The cations are in one fixed quasi-random arrangement. Coordinations are Hoppe's effective ones, with their weighted bond lengths. The dopants' and vacancies' sites aren't searched again in the reversed state, so it can differ in energy. Uniform reversal is a climbing elastic band on which the columns of atoms along c are held in step. The atoms are otherwise free. A barrier is its top over the starting state. That top wasn't tested for a second unstable direction, so a lower way may lie beside it. The polarisation is half the charge that a reversal moves along c, by Berry phases. Those phases, and the images' and the reversed state's energies, are at (¼, ¼, ¼). The steepest slope is the field along c at which the band's own path would run downhill throughout. Nothing is relaxed in a field, so it only estimates the intrinsic coercive field. Real films switch by nuclei and moving walls, at lower fields. The free path holds no atoms, and its barrier depends on the cell's size. It was searched with PET-MAD, on which its way between the saddles rests. The other methods have only the saddle that is highest in the main one.", "known_errors": ["The checks against measurements give mean differences, for r²SCAN+rVV10 unless another method is named. Our marks were set beforehand. A value's is in brackets, and changes between compositions or stresses have to be within 50% of their size, with 80% going the right way.", "The polarisation, against the remanent one of AlScN, AlBN, AlYN, AlGdN, GaScN and ZnMgO films: 7% off on 15 values (mark 10%); the changes are 37% off; 6 of 6 go the right way. This met our marks.", "The steepest slope of a uniform reversal's energy against its polarisation, in stress-free cells, against alloy films' coercive fields: 4.0 times as large on 9 values (mark 50%). This missed our marks. In clamped AlScN it's 6 times. Films switch by nuclei and moving walls.", "That slope's relative changes, against those of coercive fields: the changes are 39% off; 12 of 14 go the right way. This met our marks.", "Barriers have no measured values. Other dopants weren't checked, nor the effects of vacancies.", "VASP's r²SCAN+rVV10 differs by 1% on 6 barriers (of 228 meV per formula unit on average).", "In undoped crystals, on 24 barriers (of 409 meV per formula unit on average), the differences from the RPA are 3% for r²SCAN+rVV10, 4% for r²SCAN, 8% for PBEsol, 4% for LDA and 2% for HSE06.", "The free path is searched twice, the second time harder, and the lower sound one is kept. ", "Our DFT code warns that the Berry phases' mesh is coarse, but 2×2×4 k-points changed 7 polarisations by 0.2% at most.", "Another quasi-random arrangement of the dopants changed 12 uniform barriers by 4% on average, and 19 meV per formula unit at most."], "starting_state": {"r²SCAN+rVV10": {"a_A": 3.202, "c_A": 4.886, "c_over_a": 1.526, "mean_u": 0.3904, "least_and_most_buckling_of_a_column_A": [0.42, 0.62], "volume_per_cation_site_A3": 21.7, "by_element": {"Al": {"coordination": 3.9, "bond_A": 1.912, "bader_charge_e": 2.5}, "Mg": {"coordination": 4.0, "bond_A": 2.061, "bader_charge_e": 1.7}, "Si": {"coordination": 3.9, "bond_A": 1.799, "bader_charge_e": 3.12}, "N": {"coordination": 3.8, "bond_A": 1.906, "bader_charge_e": -2.48}}, "mean_stress_in_the_plane_GPa": 12.2}, "gap_eV": {"r²SCAN+rVV10": 3.67, "HSE06": 4.44}}, "uniform_reversal": {"by the layered hexagonal structure": {"motion": "Each buckled layer flattens, and buckles the other way.", "barrier_meV_per_formula_unit": {"r²SCAN+rVV10": 209.2, "r²SCAN": 218.2, "PBEsol": 178.3, "LDA": 175.1, "HSE06": 208.3}, "polarisation_uC_per_cm2": {"r²SCAN+rVV10": 121.1, "r²SCAN": 121.2, "PBEsol": 119.3, "LDA": 120.9}, "steepest_slope_as_a_field_there_and_back_MV_per_cm": {"r²SCAN+rVV10": [24.3, 24.4], "r²SCAN": [25.2, 25.2], "PBEsol": [21.0, 21.0], "LDA": [21.2, 21.1]}, "reversed_state's_energy_meV_per_formula_unit": {"r²SCAN+rVV10": 2.3, "r²SCAN": 2.3, "PBEsol": 2.2, "LDA": 2.2}, "r²SCAN+rVV10": {"anions'_mean_travel_against_the_cations_A": 1.071, "effective_charge_of_an_anion_over_that_travel_e": -3.06, "images": {"charge_switched_uC_per_cm2": [0.0, 8.4, 19.4, 34.7, 54.9, 83.0, 121.0, 159.4, 189.1, 209.1, 223.2, 233.9, 242.1], "energy_meV_per_formula_unit": [0.0, 13.7, 48.0, 97.0, 149.2, 192.4, 209.4, 192.5, 146.7, 94.5, 49.0, 15.8, 2.3], "largest_force_left_eV_per_A": 0.03}}, "top": {"r²SCAN+rVV10": {"a_A": 3.202, "c_A": 4.249, "c_over_a": 1.327, "mean_u": 0.5002, "least_and_most_buckling_of_a_column_A": [0.0, 0.01], "volume_per_cation_site_A3": 18.87, "by_element": {"Al": {"coordination": 4.2, "bond_A": 1.894, "bader_charge_e": 2.53}, "Mg": {"coordination": 4.4, "bond_A": 2.004, "bader_charge_e": 1.7}, "Si": {"coordination": 4.2, "bond_A": 1.803, "bader_charge_e": 3.17}, "N": {"coordination": 4.1, "bond_A": 1.89, "bader_charge_e": -2.51}}, "mean_stress_in_the_plane_GPa": -14.5}, "gap_eV": {"r²SCAN+rVV10": 3.75, "HSE06": 4.47}}}}, "lowest_free_path_found": {"search": "PET-MAD relaxed 10 paths, towards 1 reversed state. The one that was kept, by its r²SCAN+rVV10 top, began as the route by the layered hexagonal structure, taken by single columns. It has 19 high summits in PET-MAD, of which r²SCAN+rVV10 refined 1.", "barrier_meV_per_formula_unit": {"r²SCAN+rVV10": 72.6, "r²SCAN": 70.2, "PBEsol": 69.3, "LDA": 71.5, "HSE06": 70.4}, "r²SCAN+rVV10": {"barrier_eV_per_cell": 3.48, "barrier_over_the_lowest_uniform_one": 0.35, "columns_at_the_top": {"under a fifth of the way": 15, "on their way": 1, "over four fifths of the way": 8}}, "top": {"r²SCAN+rVV10": {"a_A": 3.202, "c_A": 4.925, "c_over_a": 1.538, "mean_u": 0.4679, "least_and_most_buckling_of_a_column_A": [-0.62, 0.64], "volume_per_cation_site_A3": 21.87, "by_element": {"Al": {"coordination": 3.9, "bond_A": 1.907, "bader_charge_e": 2.5}, "Mg": {"coordination": 3.8, "bond_A": 2.046, "bader_charge_e": 1.7}, "Si": {"coordination": 3.9, "bond_A": 1.8, "bader_charge_e": 3.11}, "N": {"coordination": 3.8, "bond_A": 1.901, "bader_charge_e": -2.48}}, "mean_stress_in_the_plane_GPa": 10.5}, "gap_eV": {"r²SCAN+rVV10": 3.46, "HSE06": 4.21}}}, "changes": {"from": "AlN with Mg on 8.33% of the cation sites and Si on 8.33% of the cation sites, as a (0001) film at 0% biaxial strain", "the barrier to uniform reversal by the layered hexagonal structure, in meV per formula unit": {"r²SCAN+rVV10": -211.3, "r²SCAN": -208.2, "PBEsol": -204.1, "LDA": -212.5, "HSE06": -209.3, "methods_agree_on_the_sign": "yes"}, "the barrier on the lowest free path found, in meV per formula unit": {"r²SCAN+rVV10": -10.5, "r²SCAN": -9.4, "PBEsol": -11.9, "LDA": -12.9, "HSE06": -9.7, "methods_agree_on_the_sign": "yes"}, "the polarisation that reverses by the layered hexagonal structure, in μC/cm²": {"r²SCAN+rVV10": -14.1, "r²SCAN": -13.8, "PBEsol": -14.7, "LDA": -15.3, "methods_agree_on_the_sign": "yes"}}, "r²SCAN+rVV10_structure_at_the_top_by_the_layered_hexagonal_structure": {"cell_A": [[9.607, 0.0, 0.0], [0.0, 11.094, 0.0], [0.0, 0.0, 8.499]], "fractional_positions": {"Al": "0.0018 0.9997 0.9755; 0.1675 0.2480 0.9746; 0.9996 0.1685 0.2227; 0.1682 0.4176 0.2177; 0.9984 0.9998 0.4697; 0.1670 0.2518 0.4699; 0.9992 0.1667 0.7222; 0.1628 0.4128 0.7264; 0.0006 0.5002 0.9704; 0.1662 0.7520 0.9652; 0.0006 0.6651 0.2234; 0.1687 0.9163 0.2283; 0.0009 0.5002 0.4743; 0.1658 0.7480 0.4808; 0.9987 0.6666 0.7222; 0.1648 0.9192 0.7170; 0.3327 0.9987 0.9747; 0.4976 0.2515 0.9679; 0.3345 0.1665 0.2285; 0.4972 0.4194 0.2193; 0.4991 0.2520 0.4772; 0.3326 0.1638 0.7167; 0.3328 0.4999 0.9515; 0.5006 0.7482 0.9626; 0.5005 0.9152 0.2228; 0.5019 0.7467 0.4829; 0.5020 0.9183 0.7226; 0.8333 0.2518 0.9703; 0.6637 0.1693 0.2174; 0.6672 0.9999 0.4709; 0.8316 0.2494 0.4745; 0.6662 0.1651 0.7278; 0.8355 0.4163 0.7218; 0.6665 0.4995 0.9621; 0.8352 0.7493 0.9719; 0.8312 0.9180 0.2176; 0.6657 0.5001 0.4828; 0.8340 0.7521 0.4737; 0.6720 0.6684 0.7221; 0.8339 0.9183 0.7278", "Mg": "0.3349 0.9988 0.4712; 0.5020 0.4147 0.7252; 0.3324 0.6710 0.7281; 0.6655 0.0005 0.9742", "Si": "0.3342 0.6621 0.2177; 0.3324 0.5007 0.4915; 0.8337 0.4179 0.2233; 0.6676 0.6634 0.2238", "N": "0.9993 0.0011 0.2232; 0.1660 0.2528 0.2227; 0.9989 0.1691 0.4692; 0.1735 0.4231 0.4690; 0.9991 0.0029 0.7221; 0.1641 0.2493 0.7222; 0.9985 0.1681 0.9759; 0.1666 0.4174 0.9736; 0.9925 0.4948 0.2240; 0.1768 0.7425 0.2239; 0.9987 0.6647 0.4667; 0.1573 0.9102 0.4686; 0.9992 0.4993 0.7211; 0.1564 0.7540 0.7230; 0.0009 0.6646 0.9791; 0.1650 0.9156 0.9772; 0.3338 0.9999 0.2169; 0.4988 0.2547 0.2246; 0.3320 0.1761 0.4716; 0.4919 0.4258 0.4645; 0.3327 0.9977 0.7299; 0.4998 0.2416 0.7211; 0.3325 0.1676 0.9740; 0.4988 0.4212 0.9803; 0.3306 0.5069 0.2288; 0.5010 0.7339 0.2241; 0.3338 0.6578 0.4611; 0.5088 0.9072 0.4668; 0.3230 0.4967 0.7139; 0.5118 0.7507 0.7226; 0.3329 0.6644 0.9851; 0.4922 0.9083 0.9787; 0.6671 0.0022 0.2291; 0.8330 0.2618 0.2231; 0.6668 0.1698 0.4692; 0.8331 0.4173 0.4631; 0.6687 0.0005 0.7151; 0.8338 0.2526 0.7221; 0.6671 0.1781 0.9756; 0.8341 0.4193 0.9822; 0.6761 0.5024 0.2242; 0.8247 0.7444 0.2234; 0.6691 0.6642 0.4595; 0.8345 0.9156 0.4703; 0.6780 0.5053 0.7216; 0.8346 0.7495 0.7222; 0.6681 0.6647 0.9866; 0.8428 0.9109 0.9749"}}, "run_times": ["one route's r²SCAN+rVV10 relaxations and elastic bands in our DFT code, with starts and steps from PET-MAD (96 atoms): 466 s on 8 vCPUs (AMD EPYC 9755).", "a search for paths with PET-MAD, and its r²SCAN+rVV10 saddles in our DFT code, 2 runs (96 atoms): 2,664 to 7,553 s each on 16 vCPUs (AMD EPYC 9755).", "r²SCAN+rVV10 single points in our DFT code, with a search for lower electronic states and Bader charges (96 atoms): 246 s on 8 vCPUs (AMD EPYC 9755).", "the phases, bands and saddle relaxed again in r²SCAN, in our DFT code, with steps from PET-MAD (96 atoms): 337 s on 8 vCPUs (AMD EPYC 9755).", "r²SCAN single points in our DFT code, with a search for lower electronic states (96 atoms): 109 s on 8 vCPUs (AMD EPYC 9755).", "the phases, bands and saddle relaxed again in PBEsol, in our DFT code, with steps from PET-MAD (96 atoms): 302 s on 8 vCPUs (AMD EPYC 9755).", "PBEsol single points in our DFT code, with a search for lower electronic states (96 atoms): 50 s on 8 vCPUs (AMD EPYC 9755).", "the phases, bands and saddle relaxed again in LDA, in our DFT code, with steps from PET-MAD (96 atoms): 317 s on 8 vCPUs (AMD EPYC 9755).", "LDA single points in our DFT code, with a search for lower electronic states (96 atoms): 39 s on 8 vCPUs (AMD EPYC 9755).", "HSE06 single points in our DFT code, with a search for lower electronic states (96 atoms): 23 s on one H100.", "r²SCAN+rVV10 single points in our DFT code, with a search for lower electronic states and Berry phases (96 atoms): 188 s on 8 vCPUs (AMD EPYC 9755).", "r²SCAN single points in our DFT code, with a search for lower electronic states and Berry phases (96 atoms): 164 s on 8 vCPUs (AMD EPYC 9755).", "PBEsol single points in our DFT code, with a search for lower electronic states and Berry phases (96 atoms): 100 s on 8 vCPUs (AMD EPYC 9755).", "LDA single points in our DFT code, with a search for lower electronic states and Berry phases (96 atoms): 80 s on 8 vCPUs (AMD EPYC 9755)."]}